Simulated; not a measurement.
{"material": "amorphous SiO₂/largely crystalline HfO₂ with an oxide layer of 75% Ba and 25% Dy", "family": "dipole layers between amorphous silica and largely crystalline hafnia", "design": {"dopant": "Ba", "codopant": "Dy", "share": 25}, "added_cations_1e14_per_cm2": {"Ba": 5.44, "Dy": 1.81}, "method": "Learned potentials made this structure. NEP89 quenched the two films, and PET-MAD relaxed them, and then, with every mass set to 25 u, melted the middle of the stack at 5000 K, held it at 3200 K for 4.5 ps, cooled it to 1400 K in 9 ps and then to 100 K, and relaxed it. r²SCAN in our DFT code at 500 eV (PAW, Γ point, dipole correction) then relaxed it for up to 12 steps, towards 0.12 eV/Å. Atoms tagged 0 stayed where the potentials put them, and those tagged 2 moved as one body. The undoped stacks' and crystalline oxides' values were calculated beforehand in our DFT code, with the same PAW files. A threshold shift is the vacuum step of a blank, which is the same stack with a layer of HfO₂, less this stack's. The learned potential is poor for open 4f shells, so it melted Y in place of Dy, and only the DFT relaxation tells the two apart. There Dy is trivalent, with its 4f electrons held in the core, so their levels are left out of the gap.", "check_against_measurements": "This method missed its check: for six elements, differences between mean shifts were 0.32 V off, where 0.25 was allowed and predicting no change gives 0.44. That supports a large change's direction, and not its size. The other quantities are unchecked. No measured shift was compared for Ba. Measured with Dy alone, in other stacks: about −0.25 V from a 1 nm cap, of which an unknown share reached the interface (Van Elshocht et al., Journal of Vacuum Science and Technology B 27, 209, 2009).", "limits": "There is no silicon channel, gate metal or fixed charge, and the layer was put at the interface by hand. The potentials have no explicit long-range electrostatics. PET-MAD's energies favour large dipoles more than r²SCAN's do, so it probably exaggerates differences between layers. The slab's free faces can set its gap. The melt's height is fixed by an assumed volume for each oxide, which the added thickness mostly repeats.", "note": "This is one small glass. Its step scatters from glass to glass by 0.6 to 1.2 V, depending on the layer, so only the mean of many is a prediction. A state's shares are as our DFT code divides it among the atoms, and another division would give other shares.", "caution": "Some of these results are doubtful; see the notes after them.", "zero_of_the_shifts": "The blank only adds HfO₂ to HfO₂, which should shift nothing, yet its vacuum step lies 0.26 ± 0.05 V from that of the stack with no layer, for an unknown cause. So the zero of these shifts is unsure by about that much, and those from the blank were mostly more negative than the measured ones.", "threshold_shift_of_all_cells_V": {"mean": -1.202, "standard_error": 0.08, "cells": 128, "mean_from_the_stack_with_no_layer": -0.937}, "r2SCAN": {"vacuum_step_hafnia_less_silica_eV": -1.48, "slab_gap_eV": 3.98, "highest_filled_state_shares": {"Si": 0.04, "O": 0.93, "Hf": 0.0, "Ba": 0.03, "Dy": 0.0}, "lowest_empty_state_shares": {"Si": 0.0, "O": 0.4, "Hf": 0.59, "Ba": 0.0, "Dy": 0.0}, "threshold_shift_V": 0.629, "largest_force_left_eV_per_angstrom": 0.787, "dopants": {"Ba": {"effective_coordination_number": 5.53, "oxygen_bond_angstrom": 2.749, "share_of_its_oxygens_on_Si": 0.6, "share_of_its_oxygens_on_Hf": 0.4}, "Dy": {"effective_coordination_number": 4.82, "oxygen_bond_angstrom": 2.245, "share_of_its_oxygens_on_Si": 0.4, "share_of_its_oxygens_on_Hf": 0.5}}, "Si_O_Si_bridges": 44, "oxygens_on_one_Si": 9, "O_O_bonds": 0}, "structure_from_the_learned_potentials": {"cell_angstrom": [10.5, 10.5, 30.0], "elements": "Si O Si O O O O O O Si O O O O Si Si O Si O Si O O O O Si O Si Si O O Si O O Si Si Si O O O Si O Si O O O Si Si Si Si O O O O O O O O O O O Si Si O O Si O O Si O O O O O O O Hf Hf O O Hf O O O Hf O O Hf O Hf O O Hf O Hf O O Hf Hf O O Hf O O Hf O O O O Hf Hf Hf O O O O O Hf O Hf O O O O O O O O Hf Hf O O O Hf Hf Hf O O O O O O Hf Hf O Ba Dy O Ba O Ba Dy O Ba O O O O Ba O O Ba", "tags": "00010100001101010001111001111001111101100101001000011001000111011110001111212111112121212121211111221211212122221112212222211211122122121222122211111111111111111", "positions_angstrom": [[9.522, 5.212, 6.632], [1.116, 10.161, 7.843], [8.882, 2.516, 6.625], [2.223, 8.585, 11.342], [2.77, 6.05, 5.8], [7.942, 1.785, 13.207], [8.828, 3.955, 5.848], [6.67, 3.954, 9.198], [2.35, 8.626, 5.918], [1.227, 9.735, 6.253], [8.538, 5.78, 12.73], [9.987, 7.388, 14.906], [7.623, 1.512, 6.358], [4.451, 8.481, 10.137], [9.323, 7.994, 6.572], [3.428, 4.472, 9.386], [2.025, 3.406, 5.537], [4.542, 7.228, 9.083], [2.175, 1.933, 7.588], [3.312, 9.578, 10.579], [8.213, 0.422, 11.039], [0.773, 1.552, 9.859], [2.5, 3.633, 13.172], [5.944, 7.46, 8.264], [6.15, 8.318, 6.884], [6.736, 9.538, 15.099], [0.505, 8.679, 14.657], [9.63, 7.896, 9.657], [2.953, 0.092, 9.42], [8.635, 5.38, 8.0], [1.447, 2.0, 6.131], [8.04, 8.359, 9.995], [6.216, 2.11, 11.106], [5.653, 0.096, 15.632], [9.531, 5.416, 11.546], [2.053, 4.734, 12.122], [1.71, 0.561, 5.41], [4.265, 3.127, 9.682], [3.738, 0.059, 11.832], [3.375, 7.465, 6.368], [9.518, 6.581, 5.79], [7.105, 1.131, 12.046], [7.717, 8.217, 6.464], [4.383, 5.769, 9.717], [3.365, 7.484, 7.993], [2.111, 4.739, 6.513], [2.777, 7.782, 12.649], [8.258, 4.146, 8.975], [6.875, 0.624, 7.524], [3.033, 4.495, 7.809], [9.944, 7.774, 8.078], [6.19, 10.307, 12.48], [0.392, 4.811, 12.263], [5.924, 9.937, 6.977], [8.842, 2.826, 8.223], [10.115, 9.439, 10.034], [4.935, 7.755, 5.913], [0.576, 4.932, 7.012], [10.242, 9.147, 5.884], [10.051, 6.714, 10.643], [8.553, 9.943, 9.824], [5.791, 2.658, 9.643], [5.98, 1.523, 8.517], [0.922, 9.058, 16.178], [4.676, 9.984, 13.015], [8.976, 4.332, 10.435], [4.838, 10.092, 16.982], [1.67, 0.915, 8.74], [10.326, 1.927, 6.253], [8.086, 10.448, 8.37], [2.258, 4.503, 10.504], [2.748, 6.193, 12.464], [8.606, 5.41, 16.827], [10.132, 3.8, 18.715], [1.403, 4.716, 24.586], [1.46, 10.308, 19.465], [8.408, 6.161, 23.055], [6.644, 1.196, 18.853], [6.192, 9.26, 19.617], [10.257, 7.691, 20.469], [1.369, 3.651, 20.523], [1.417, 1.176, 20.95], [6.651, 2.326, 22.58], [10.11, 2.514, 20.378], [1.396, 2.273, 24.523], [8.452, 6.325, 20.876], [3.151, 3.569, 24.162], [1.406, 6.332, 20.812], [6.653, 3.576, 24.166], [4.881, 3.744, 20.475], [4.906, 9.967, 24.582], [3.126, 2.603, 20.368], [10.15, 7.568, 22.565], [3.033, 7.605, 20.485], [8.32, 1.186, 20.927], [3.33, 9.152, 19.211], [8.204, 10.383, 19.241], [4.836, 0.086, 18.945], [6.656, 10.296, 22.769], [8.408, 9.973, 24.58], [6.61, 2.59, 20.367], [3.156, 5.04, 22.77], [6.64, 3.872, 18.577], [6.798, 7.568, 20.472], [10.152, 10.295, 22.758], [4.732, 5.245, 16.833], [3.15, 2.318, 22.574], [10.229, 9.805, 13.818], [4.906, 0.91, 23.06], [10.156, 8.822, 24.148], [1.403, 0.907, 23.047], [10.144, 2.322, 22.568], [3.114, 6.418, 18.851], [8.467, 9.56, 17.482], [8.355, 3.658, 20.498], [8.404, 2.28, 24.532], [4.906, 6.158, 23.059], [6.676, 6.389, 18.881], [3.157, 8.821, 24.152], [6.666, 7.574, 22.573], [3.159, 7.567, 22.57], [3.158, 10.292, 22.762], [4.9, 4.719, 24.59], [0.314, 8.785, 18.801], [4.895, 6.702, 20.861], [1.405, 7.525, 24.518], [2.994, 1.171, 18.854], [1.355, 5.024, 18.875], [8.395, 5.04, 18.922], [8.415, 7.53, 24.53], [6.655, 5.046, 22.776], [4.847, 1.166, 20.817], [8.404, 0.914, 23.054], [1.405, 6.153, 23.052], [4.881, 5.104, 18.787], [4.898, 2.276, 24.536], [0.062, 2.994, 15.169], [4.911, 7.526, 24.528], [8.405, 4.724, 24.587], [10.154, 5.04, 22.766], [3.085, 3.853, 18.652], [6.661, 8.823, 24.158], [10.151, 3.57, 24.158], [1.406, 9.967, 24.573], [7.966, 8.271, 13.185], [9.712, 7.863, 17.161], [8.551, 8.824, 20.452], [3.364, 7.692, 16.551], [10.123, 0.894, 19.077], [8.887, 0.937, 15.574], [10.189, 5.046, 15.343], [1.435, 8.931, 20.966], [6.584, 4.046, 15.743], [1.289, 5.338, 16.816], [10.073, 6.391, 18.88], [4.404, 0.131, 14.465], [6.179, 1.604, 15.833], [0.212, 1.725, 12.192], [1.898, 8.114, 13.974], [4.298, 8.355, 13.057], [2.546, 3.042, 15.796]]}, "structure_after_r2SCAN": {"cell_angstrom": [10.5, 10.5, 30.0], "elements": "Si O Si O O O O O O Si O O O O Si Si O Si O Si O O O O Si O Si Si O O Si O O Si Si Si O O O Si O Si O O O Si Si Si Si O O O O O O O O O O O Si Si O O Si O O Si O O O O O O O Hf Hf O O Hf O O O Hf O O Hf O Hf O O Hf O Hf O O Hf Hf O O Hf O O Hf O O O O Hf Hf Hf O O O O O Hf O Hf O O O O O O O O Hf Hf O O O Hf Hf Hf O O O O O O Hf Hf O Ba Dy O Ba O Ba Dy O Ba O O O O Ba O O Ba", "tags": "00010100001101010001111001111001111101100101001000011001000111011110001111212111112121212121211111221211212122221112212222211211122122121222122211111111111111111", "positions_angstrom": [[9.522, 5.212, 6.632], [1.116, 10.161, 7.843], [8.882, 2.516, 6.625], [2.174, 8.668, 11.166], [2.77, 6.05, 5.8], [7.803, 1.925, 13.194], [8.828, 3.955, 5.848], [6.67, 3.954, 9.198], [2.35, 8.626, 5.918], [1.227, 9.735, 6.253], [8.484, 5.528, 12.727], [9.792, 7.282, 14.477], [7.623, 1.512, 6.358], [4.483, 8.48, 10.122], [9.323, 7.994, 6.572], [3.417, 4.488, 9.371], [2.025, 3.406, 5.537], [4.542, 7.228, 9.083], [2.175, 1.933, 7.588], [3.37, 9.628, 10.521], [8.285, 0.589, 10.984], [0.76, 1.568, 9.833], [2.586, 3.686, 13.01], [5.944, 7.46, 8.264], [6.15, 8.318, 6.884], [5.874, 9.164, 14.463], [0.218, 8.653, 14.364], [9.594, 7.932, 9.655], [3.0, 0.144, 9.369], [8.635, 5.38, 8.0], [1.447, 2.0, 6.131], [8.021, 8.444, 10.036], [6.183, 2.169, 11.097], [5.409, -0.055, 15.371], [9.507, 5.365, 11.519], [2.047, 4.786, 12.025], [1.71, 0.561, 5.41], [4.244, 3.145, 9.676], [3.861, 0.031, 11.769], [3.375, 7.465, 6.368], [9.518, 6.581, 5.79], [7.102, 1.179, 11.992], [7.717, 8.217, 6.464], [4.38, 5.773, 9.726], [3.365, 7.484, 7.993], [2.111, 4.739, 6.513], [2.651, 7.87, 12.496], [8.258, 4.146, 8.975], [6.875, 0.624, 7.524], [3.033, 4.495, 7.809], [9.944, 7.774, 8.078], [6.256, 10.304, 12.302], [0.39, 4.862, 12.265], [5.924, 9.937, 6.977], [8.842, 2.826, 8.223], [10.126, 9.458, 10.02], [4.935, 7.755, 5.913], [0.576, 4.932, 7.012], [10.242, 9.147, 5.884], [9.918, 6.737, 10.681], [8.585, 10.019, 9.834], [5.766, 2.67, 9.625], [5.98, 1.523, 8.517], [0.509, 9.001, 15.92], [4.784, 9.942, 13.01], [9.015, 4.291, 10.404], [4.455, 9.947, 16.587], [1.67, 0.915, 8.74], [10.326, 1.927, 6.253], [8.086, 10.448, 8.37], [2.182, 4.563, 10.41], [2.669, 6.272, 12.355], [8.24, 5.015, 16.206], [9.716, 3.432, 18.116], [0.939, 4.373, 24.044], [0.999, 9.944, 18.932], [7.944, 5.818, 22.514], [6.172, 0.808, 18.425], [5.715, 8.853, 19.087], [9.763, 7.328, 19.949], [0.899, 3.311, 19.992], [0.918, 0.816, 20.395], [6.187, 1.982, 22.038], [9.664, 2.153, 19.814], [0.933, 1.929, 23.981], [7.983, 5.961, 20.344], [2.688, 3.225, 23.62], [0.96, 5.98, 20.225], [6.189, 3.232, 23.625], [4.433, 3.366, 19.871], [4.442, 9.623, 24.041], [2.646, 2.269, 19.834], [9.686, 7.225, 22.023], [2.594, 7.233, 19.942], [7.9, 0.822, 20.378], [2.854, 8.782, 18.657], [7.722, 9.976, 18.707], [4.366, -0.267, 18.557], [6.192, 9.952, 22.227], [7.945, 9.63, 24.038], [6.192, 2.245, 19.839], [2.692, 4.696, 22.229], [6.239, 3.468, 18.016], [6.326, 7.161, 19.934], [9.689, 9.951, 22.217], [4.328, 4.706, 16.227], [2.687, 1.975, 22.033], [9.91, 9.782, 13.567], [4.442, 0.566, 22.518], [9.692, 8.479, 23.607], [0.94, 0.563, 22.506], [9.681, 1.979, 22.027], [2.766, 6.054, 18.307], [7.938, 9.153, 16.918], [7.939, 3.31, 19.925], [7.94, 1.937, 23.99], [4.442, 5.814, 22.517], [6.207, 6.002, 18.303], [2.694, 8.477, 23.611], [6.202, 7.23, 22.032], [2.696, 7.223, 22.028], [2.694, 9.948, 22.22], [4.436, 4.375, 24.049], [-0.286, 8.479, 18.344], [4.443, 6.347, 20.369], [0.942, 7.182, 23.976], [2.534, 0.824, 18.361], [0.908, 4.72, 18.324], [7.956, 4.649, 18.296], [7.952, 7.186, 23.989], [6.191, 4.702, 22.235], [4.362, 0.819, 20.344], [7.94, 0.57, 22.512], [0.941, 5.809, 22.51], [4.477, 4.678, 18.163], [4.435, 1.932, 23.994], [0.027, 2.81, 14.664], [4.447, 7.183, 23.987], [7.941, 4.38, 24.045], [9.691, 4.696, 22.224], [2.594, 3.503, 18.093], [6.197, 8.48, 23.617], [9.688, 3.226, 23.616], [0.943, 9.623, 24.031], [7.704, 8.086, 12.912], [9.31, 7.512, 16.666], [8.051, 8.454, 19.95], [3.085, 7.416, 16.079], [9.649, 0.566, 18.452], [9.046, 0.91, 15.612], [9.906, 4.831, 14.717], [0.985, 8.564, 20.414], [6.319, 3.566, 14.961], [0.865, 5.259, 16.333], [9.583, 6.034, 18.358], [4.308, 0.486, 14.216], [6.379, 1.157, 15.686], [0.196, 1.587, 12.185], [1.675, 8.213, 13.743], [4.133, 8.371, 13.008], [2.47, 2.859, 15.456]]}, "notes_on_the_results": {"known_limit": "Where our DFT code holds a lanthanide's 4f shell in the core, it uses pslibrary's PAW files with an added f projector. That projector was set by agreement with VASP, so a repeat in VASP isn't wholly independent. "}, "run_times": ["melt and quench of 2 cells with the learned potential PET-MAD, 64 runs (161 atoms): 2,192 to 5,043 s each on 4 vCPUs (AMD EPYC, Intel Xeon).", "r²SCAN relaxation in our DFT code, 128 runs (161 atoms): 113 to 1,314 s each on 16 vCPUs (AMD EPYC, Intel Xeon).", "HSE06 single point in our DFT code, 4 runs (161 atoms): 537 to 1,134 s each on 16 vCPUs (AMD EPYC, Intel Xeon)."]}